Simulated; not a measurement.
{"formula": "Ag3PS4", "space_group": "Pmn2_1", "property": "point defect", "of": {"defect": "F on S's site", "site": ["S", "4b", 0.2202, 0.6577, 0.5694]}, "method": {"name": "r²SCAN supercell at one k-point, searched from several starting structures in PBEsol, corrected for its size, and set against HSE06's band edges", "program": "VASP 6.6.1, with our DFT code for the band edges and the permittivity, and pydefect 0.10.1 for the correction", "known_error": "Twenty donors' levels were 0.15 eV from measured ones on average, but the seven deeper than 0.1 eV were 0.4 off and the worst 1.4; formation energies were 0.5 eV off for Schottky and Frenkel pairs, nearly all in halides, and a like calculation of neutral oxygen vacancies was 0.8 eV off."}, "notes": ["Only the nearest neighbours are listed, so longer bonds may be left out.", "The remaining notes are on the crystal's structure and ground state.", "r²SCAN puts Cu's and Ag's filled d levels too high, so such a compound's gap is typically 0.6 to 1.1 eV too narrow, and can close."], "caution": "Some of these results are doubtful; see the notes after them.", "values": {"host_band_gap_eV": 2.24, "stable_charges": [1, -1], "transition_levels": [{"charges": "+1/-1", "above_valence_band_eV": 1.58, "below_conduction_band_eV": 0.66}], "formation_energy_with_fermi_level_at_valence_band_top_eV": {"+1": -0.12, "0": 2.07, "-1": 3.04}, "formation_energy_with_fermi_level_in_mid_gap_eV": 1.0, "growth_for_these_energies": {"favours_the_defect": "most", "chemical_potentials_from_elements_at_0_K_eV": {"F": -3.34, "S": -0.51}, "in_equilibrium_with": ["elemental Ag", "solid Ag₃P₁₁ from the Materials Project", "solid PF₅ from the Materials Project"]}}, "structure": {"cell": {"a": 7.64, "b": 6.902, "c": 6.518}, "sites": [["Ag", "2a", 0, 0.1469, 0], ["Ag", "4b", 0.2245, 0.3006, 0.4476], ["P", "2a", 0, 0.806, 0.4711], ["S", "2a", 0, 0.0776, 0.6022], ["S", "2a", 0, 0.8084, 0.157], ["S", "4b", 0.2202, 0.6577, 0.5694]], "relaxed_in": "r²SCAN", "starting_structure": "a measured one from the Crystallography Open Database"}, "ground_state": {"method": "r²SCAN", "program": "our DFT code", "energy_above_hull_meV_per_atom": 0, "magnetic_order": "none"}, "notes_on_the_results": {"notes": ["Charges from +1 to −1 were calculated, in a supercell of 48 atoms whose images lie 9.5 Å apart. There, at one mean-value k-point, away from Γ, VASP relaxed eleven defect structures with PBEsol, and then, with r²SCAN, the best at each charge that the defect held. A relaxation stops, often at its first step in the second functional, once it is predicted to gain under 4 meV more in the first or 8 meV in the second, and that gain is counted. One that runs out of steps may have up to 50 meV left. The size correction (after Kumagai and Oba) uses a static permittivity of 8.8 to 9.7 by axis. Of three sites it is on the one that is lowest at a charge of +1, by 0.00 and 0.09 eV in PBEsol. Its other charges were started only there, and on another site its levels may differ.", "Aligned by the mean electrostatic potential, HSE06's valence-band top lies 0.50 eV below r²SCAN's, and its conduction-band bottom 0.23 eV above r²SCAN's, whose gap is 1.51 eV with the supercell's settings. Unless it is said below, a deep level stays put while those edges move, so its depth changes by that edge's shift.", "The level (+1/−1) takes more than one electron at once (negative U), and there the charge 0 lies 0.61 eV higher.", "At a charge of +1, it has 1 P at 1.59 Å, where S had 1 P at 2.07 Å and 3 Ag at 2.52 to 2.59 Å, and lies 0.7 Å off the site, and 2 Ag atoms have moved 0.8 to 1.0 Å away from the defect's site. At a charge of −1, it has 3 Ag at 2.27 to 2.37 Å, where S had 1 P at 2.07 Å and 3 Ag at 2.52 to 2.59 Å, and lies 1.2 Å off the site.", "At a charge of −1 at least one starting structure didn't settle, or rearranged the whole cell, and is left out.", "These further numbers aren't settled. At a charge of 0 the search for a trapped electron found one that is bound by 0.12 eV, but only 21% of it lies on its leading atom. The distortion that traps the electron costs 0.89 eV, so that its light would peak at 1.23 eV.", "F₂ is taken as no richer than at 1000 K and 1 bar, and all else is at 0 K. With the Fermi level less than 0.12 eV above the valence-band top its energy is below zero, so it would form until it had pushed the Fermi level back."]}, "run_times": {"this_property": ["Our DFT code, r²SCAN single point (16 atoms, 36 k-points): 15 s on 4 vCPUs (AMD EPYC).", "Our DFT code, HSE06 single point (16 atoms, 36 k-points): 75 s on 16 vCPUs (AMD EPYC).", "Our DFT code, r²SCAN single point with band energies (16 atoms, 54 k-points, bands at 4 k-points): 18 s on 4 vCPUs (AMD EPYC).", "Our DFT code, r²SCAN DFPT Γ-point phonons, permittivity and Born charges with their ground state (16 atoms, 48 k-points, further k-points of its own for the field's response): 1.9 min on 16 vCPUs (AMD EPYC).", "pydefect, finite-size charge corrections, 13 runs: 2 to 3 s each on 4 vCPUs (Intel Xeon), summing to 27 s.", "Its runs, timed or not, include those on the perfect crystal, and any on an element, but not those behind its hull of competing phases."]}}